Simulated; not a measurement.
{"formula": "CaY3Zn2", "space_group": "P4/mmm", "property": "plasma frequency and Fermi velocity", "method": {"name": "r²SCAN", "program": "The DFT code and BoltzTraP2 26.3.1", "known_error": "In our tests on 28 metals, its plasma frequencies missed the measured ones by 13% in the median and were mostly too high, most of all in the magnets Fe and FeSn, at 1.7 and 2.6 times the measured."}, "notes": ["BoltzTraP2 interpolated the bands from 300 irreducible k-points. The sums over the Fermi surface are at 300 K, without spin–orbit coupling. The plasma frequency is Drude's, unscreened. All electrons are taken to have one mean free path λ, which isn't calculated. Correlations that make electrons heavier are left out.", "These are the figures of the magnetic order that is given, and can change much with that order."], "caution": "The crystal's structure or ground state is in some doubt; see the notes after the results.", "structure": {"cell": {"a": 3.596, "c": 12.769}, "sites": [["Ca", "1a", 0, 0, 0], ["Y", "1d", 0.5, 0.5, 0.5], ["Y", "2h", 0.5, 0.5, 0.2287], ["Zn", "2g", 0, 0, 0.3622]], "relaxed_in": "r²SCAN", "starting_structure": "a calculated one from the Alexandria database"}, "values": {"plasma_frequency_eV": 2.63, "rms_fermi_velocity_1e5_m_per_s": 2.69, "resistivity_times_mean_free_path_1e-16_ohm_m2": 22.0, "lowest_plasma_frequency_eV": 1.78, "highest_plasma_frequency_eV": 2.97, "resistivity_times_mean_free_path_along_best_axis_1e-16_ohm_m2": 18.2, "resistivity_times_mean_free_path_along_worst_axis_1e-16_ohm_m2": 38.0, "spin_polarisation_of_current_percent": -10}, "ground_state": {"method": "r²SCAN", "program": "dft", "energy_above_hull_meV_per_atom": 51, "magnetic_order": "ferromagnetic", "kind_of_order_is_decided_in_this_method": false}, "notes_on_the_results": {"notes": ["The plasma frequency is 2.97 eV in the ab plane and 1.78 along c, with a root mean square of 2.63.", "The resistivity times λ is 18.2 × 10⁻¹⁶ Ω m² in the ab plane and 38.0 along c, with a harmonic mean of 22.0.", "The mean plasma frequency is 1.76 eV for the majority spin and 1.96 eV for the minority spin, which add in squares. In these sums the two spins have 0.61 and 0.40 states per eV and atom, with root-mean-square velocities of 2.31 and 3.19 × 10⁵ m/s. With one relaxation time, the current's spin polarisation is 10%, in favour of the minority spin.", "The remaining notes are on the crystal's structure and ground state.", "The magnetic order is undecided, since a rougher run with opposed spins, which are slight within the atomic spheres, ended near or below parallel spins and wasn't followed up. DFT often gives a metal weak moments that the real one lacks, so this one's may not be real."]}, "run_times": {"this_property": ["r²SCAN single point with band energies, 5 runs (6 atoms, 512 k-points, spin-polarised): from 15 s to 18 s (both of those: bands at 320 k-points) on 16 vCPUs (AMD EPYC), summing to 83 s.", "BoltzTraP2, band interpolation and Boltzmann transport, 3 runs (6 atoms, 11 bands): from 6 s (60 irreducible k-points) to 6 s (300 irreducible k-points) on 4 vCPUs (AMD EPYC), summing to 18 s.", "Together these used 23 vCPU-minutes."]}}